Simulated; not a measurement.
{"formula": "Mg4Ag3Ga5", "space_group": "P-1", "property": "orbital make-up of the electronic states", "method": {"name": "r²SCAN, with Löwdin's projections of the states", "program": "our DFT code", "known_error": "In our tests on 61 crystals, our DFT code and VASP agreed within 0.05 eV on a centre and 1 point on a share nine times in ten, but another choice of orbitals often changes a share by 10 to 60% of itself, and typically moves a centre by 0.1 eV, or by 0.3 for an early metal's d and 0.7 for a metal's p."}, "notes": ["Our DFT code projects the states on free atoms' orbitals, made orthogonal by Löwdin's method, and our own script averages over energy, so counts and shares are approximate.", "A shell's centre is the mean energy of the middle 80% of its filled states, over all its element's atoms, and its marks are the means around their 10% and 90% points. Its count includes its share of the bonds, so a formally empty shell has one too.", "Energies are from the Fermi level, and states are counted down to −12 eV, or −17 for Ga 4s and Ga 4p. A shell may have gaps between its marks, so its centre is a mean and needn't be a level. Weight in a distant band can pull a mark far out, and the centre too.", "Densities of states are of both spins, and are converged to about 5%, except beside narrow peaks and in dips. Those at the Fermi level are averaged over about 0.1 eV, so beside a steep edge they take in its tail.", "The rest of the states lies in shells that aren't named, such as most elements' outer s, or in no orbital, as between the atoms. Most metals' empty p shells aren't projected on, so their neighbours' counts and shares take in part of that weight."], "values": {"filled_shells": {"Ag 4d": {"electrons_per_atom": 9.8, "centre_eV": -5.52, "lower_mark_eV": -6.4, "upper_mark_eV": -4.4}, "Ga 4s": {"electrons_per_atom": 1.4, "centre_eV": -6.27, "lower_mark_eV": -9.5, "upper_mark_eV": -1.5}, "Ga 4p": {"electrons_per_atom": 2.7, "centre_eV": -3.3, "lower_mark_eV": -7.4, "upper_mark_eV": -0.6}}, "states_at_the_fermi_level_per_eV_per_atom": 0.28, "mean_states_per_eV_per_atom_in_ranges_from_the_fermi_level": {"−1.5 to 0 eV": 0.33, "−0.3 to 0 eV": 0.31, "0 to 0.3 eV": 0.27, "0 to 1.5 eV": 0.3}, "shares_at_the_fermi_level_percent": {"Ga 4p": 53, "Ga 4s": 12, "Ag 4d": 4, "the rest": 31}, "states_at_the_fermi_level_per_eV_per_atom_of_its_element": {"Ag 4d": 0.047, "Ga 4s": 0.082, "Ga 4p": 0.35}}, "structure": {"cell": {"a": 5.491, "b": 6.351, "c": 6.613, "alpha": 101.57, "beta": 98.3, "gamma": 92.9}, "sites": [["Mg", "2i", 0.2049, 0.2213, 0.7114], ["Mg", "2i", 0.3336, 0.3652, 0.2739], ["Ag", "1a", 0, 0, 0], ["Ag", "2i", 0.3175, 0.889, 0.3499], ["Ga", "1d", 0.5, 0, 0], ["Ga", "2i", 0.1506, 0.6819, 0.6121], ["Ga", "2i", 0.2156, 0.6252, 0.9863]], "relaxed_in": "r²SCAN", "starting_structure": "a calculated one from the Alexandria database"}, "ground_state": {"method": "r²SCAN", "program": "our DFT code", "energy_above_hull_meV_per_atom": 75, "magnetic_order": "none"}, "notes_on_the_results": {"notes": ["Within 1.5 eV of the Fermi level the density of states, per eV and atom and averaged over about 0.1 eV, is highest (0.39) at +1.45 eV. Within 1.5 eV of the Fermi level it is lowest (0.24) at +0.40 eV."]}, "run_times": {"this_property": ["Our DFT code, r²SCAN single point with density of states (12 atoms, 252 k-points, 1,452-point k-mesh for the density of states): 80 s on 16 vCPUs (AMD EPYC)."]}}